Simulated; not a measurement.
{"formula": "LiBiSnTe3", "space_group": "P3m1", "property": "relaxed structure and formation energy", "method": {"name": "r²SCAN+rVV10", "program": "dft"}, "notes": ["A learned potential took the relaxation's first steps, and DFT finished it. No distortion of lower symmetry was looked for, except any that an order of spins or orbitals brings, so the crystal may be unstable against one.", "The values with spin–orbit coupling rest on a further run, with no atom moved. All the others leave it out. In our tests on four compounds of Pb, formation energies lay 0.12 eV per atom below measured enthalpies on average without the coupling, and 0.03 below with it.", "The hull is built from a list of measured and predicted phases of these elements, in the same method. Most of those were relaxed by a learned potential and then loosely by DFT, which in a few left the potential's cell as it was.", "Without spin–orbit coupling, which lowers free atoms of Tl, Pb, Bi and Po, the cohesive energy is too high.", "A label such as Te1 counts that element's sites, in the structure's order.", "Our list of phases has no other structure of this formula, so none was compared.", "Its two gaps alone don't show whether spin–orbit coupling has inverted the bands.", "Without spin–orbit coupling, the gap in r²SCAN+rVV10 of a compound of Pb, Bi or Po can be far wider than the real one, as it is in PbTe and Bi₂Te₃.", "With spin–orbit coupling a gap in r²SCAN+rVV10 is usually too narrow, unless the bands are inverted, so it needn't be nearer the real one than the gap without."], "caution": "Some of these results are doubtful; see the notes after them.", "values": {"formation_energy_eV_per_atom": -0.49, "energy_above_hull_meV_per_atom": 15, "cohesive_energy_eV_per_atom": 3.01, "band_gap_eV": 0.67, "gap_is_direct": true, "least_direct_gap_eV": 0.67, "density_g_per_cm3": 6.54, "volume_Å3_per_atom": 30.34, "magnetic_order": "none", "formation_energy_with_spin_orbit_eV_per_atom": -0.449, "band_gap_with_spin_orbit_eV": 0.05, "least_direct_gap_with_spin_orbit_eV": 0.2, "dimensions_of_bonding": 3, "is_polar": true, "nearest_neighbours_Å": {"Li–Te": 3.03, "Sn–Te": 3.05, "Bi–Te": 3.13}, "neighbours": {"Li": "6 Te (3 at 3.03 and 3 at 3.06 Å) [LiTe₆ octahedron]", "Bi": "6 Te (3 at 3.13 and 3 at 3.15 Å) [BiTe₆ octahedron]", "Sn": "6 Te (3 at 3.05 and 3 at 3.30 Å) [SnTe₆ octahedron, angles 83 to 92°]", "Te1": "3 Bi at 3.13 Å and 3 Sn at 3.30 Å", "Te2": "3 Sn at 3.05 Å and 3 Li at 3.06 Å", "Te3": "3 Li at 3.03 Å and 3 Bi at 3.15 Å"}, "lowest_mixture_of_other_formulas": [{"formula": "Bi2SnTe4", "space_group": "R-3m", "share_of_atoms": 0.583, "formation_energy_eV_per_atom": -0.279, "structure_is_from": "the Materials Project"}, {"formula": "Li2Te", "space_group": "Fm-3m", "share_of_atoms": 0.25, "formation_energy_eV_per_atom": -1.178, "structure_is_from": "the Materials Project"}, {"formula": "SnTe", "space_group": "Fm-3m", "share_of_atoms": 0.167, "formation_energy_eV_per_atom": -0.283, "structure_is_from": "the Materials Project"}], "energy_above_that_mixture_meV_per_atom": 15}, "structure": {"cell": {"a": 4.4, "c": 10.856}, "sites": [["Li", "1a", 0, 0, 0], ["Bi", "1b", "1/3", "2/3", 0.3239], ["Sn", "1c", "2/3", "1/3", 0.6876], ["Te", "1a", 0, 0, 0.493], ["Te", "1b", "1/3", "2/3", 0.8431], ["Te", "1c", "2/3", "1/3", 0.1522]], "relaxed_in": "r²SCAN+rVV10", "before_relaxation": {"source": "a calculated one, made by putting other elements into a structure from the Materials Project or the Crystallography Open Database and relaxing it with the learned potential PET-OMat", "space_group": "P3m1", "cell": {"a": 4.442, "c": 11.004}, "sites": [["Li", "1a", 0, 0, 0], ["Bi", "1b", "1/3", "2/3", 0.3229], ["Sn", "1c", "2/3", "1/3", 0.6893], ["Te", "1a", 0, 0, 0.4902], ["Te", "1b", "1/3", "2/3", 0.8444], ["Te", "1c", "2/3", "1/3", 0.1524]]}}, "notes_on_the_results": {"notes": ["With a gap as narrow as this crystal's, r²SCAN+rVV10 can put the wrong valley lowest, as it does in Ge.", "Through its 6 Te, Li shares edges with 6 Li, 3 Bi and 3 Sn, and corners with 3 Bi and 3 Sn. Through its 6 Te, Bi shares edges with 3 Li, 6 Bi and 3 Sn, and corners with 3 Li and 3 Sn. Through its 6 Te, Sn shares edges with 3 Li, 3 Bi and 6 Sn, and corners with 3 Li and 3 Bi.", "The formation energy is relative to bcc Li, rhombohedral Bi, grey Sn and trigonal Te.", "No moments survive from a start with parallel spins.", "The band gap is direct, at Γ."], "on_the_method": {"known_error": "On compounds with a large volume per atom in our tests, it missed measured formation enthalpies by 0.06 eV per atom and volumes by 1.7% on average. Its competing phases and elements may have used any of our builds. Put on one zero, their energies agreed within 0.13 meV per atom in nine of ten, but about one magnetic run in fifty ended in another state."}}, "run_times": {"relaxation_and_ground_state": ["The learned potential PET-MAD, first guess at the structure, which DFT may not use (6 atoms): 16 s on 4 vCPUs (AMD EPYC).", "r²SCAN+rVV10 single point, 2 runs (6 atoms): 10 s (75 k-points, spin-polarised) and 10 s (72 k-points) on 4 vCPUs (Intel Xeon).", "r²SCAN+rVV10 relaxation, 2 runs (6 atoms): 17 s (144 k-points, 8 steps) and 29 s (243 k-points, 7 steps) on 4 vCPUs (Intel Xeon).", "r²SCAN+rVV10 single point with band energies, 2 runs (6 atoms, 144 k-points): 9 s (bands at 3 k-points) and 14 s (bands at 69 k-points) on 4 vCPUs (Intel Xeon 6975P-C).", "r²SCAN+rVV10+SOC single point with band energies (6 atoms, 72 k-points, bands at 8 k-points): 13 s on 4 vCPUs (AMD EPYC 9R45).", "r²SCAN+rVV10+SOC single point with band energies (6 atoms, 72 k-points, with a search for the band edges over many further k-points): 16 s on 16 vCPUs (Intel Xeon).", "Together these used 12 vCPU-minutes."]}}